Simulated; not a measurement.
{"formula": "BaY2Si3O10", "space_group": "P2_1/m", "property": "dielectric response", "method": {"name": "r²SCAN perturbation theory, at 0 K", "program": "dft", "known_error": "In our tests against measurements, in r²SCAN, electronic permittivities of main-group and closed-shell compounds were typically 4% too high (65 crystals), and static ones under 20 were 4% off (85, mostly measured at room temperature)."}, "notes": ["The indices and the reflectance, at normal incidence, hold well below the gap and above the vibrations, and the polarisability is by Clausius and Mossotti's relation. A single permittivity is a mean over directions, and the single index and the reflectance follow from the mean electronic permittivity. The principal indices are listed lowest first, and the birefringence is their spread.", "Tensors have x along a and y in the plane of a and b, and a Born tensor is that of the atom at its site's listed position, with a row for each direction of the field. An element's sites are numbered in the structure's order.", "The listed frequencies are harmonic, at Γ and transverse, with each degenerate set given once. Stability away from Γ wasn't calculated.", "The remaining notes are on the crystal's structure and ground state.", "The gap in r²SCAN is typically 20 to 30% too narrow, by our tests."], "values": {"static_permittivity": 10.0, "electronic_permittivity": 3.05, "ionic_permittivity": 6.97, "refractive_index": 1.75, "principal_refractive_indices": [1.733, 1.746, 1.759], "birefringence": 0.026, "reflectance_below_the_gap": 0.074, "electronic_polarisability_Å3_per_formula_unit": 21.1, "static_permittivity_tensor": [[9.81, 0, 0], [0, 11.3, 0], [0, 0, 8.93]], "electronic_permittivity_tensor": [[3.08, 0, -0.02], [0, 3.0, 0], [-0.02, 0, 3.06]], "born_charges_e": [{"site": "Ba", "mean": 2.69, "tensor": [[2.78, 0, -0.09], [0, 2.81, 0], [-0.08, 0, 2.48]]}, {"site": "Y", "mean": 3.73, "tensor": [[3.9, 0.07, -0.05], [0.01, 3.5, 0.02], [-0.1, 0.05, 3.8]]}, {"site": "Si1", "mean": 3.3, "tensor": [[3.23, 0, 0.19], [0, 3.25, 0], [-0.08, 0, 3.41]]}, {"site": "Si2", "mean": 3.27, "tensor": [[3.14, -0.18, -0.15], [0.14, 3.26, -0.02], [0.04, -0.25, 3.41]]}, {"site": "O1", "mean": -2.0, "tensor": [[-2.42, 0, -0.43], [0, -1.87, 0], [-0.44, 0, -1.72]]}, {"site": "O2", "mean": -2.03, "tensor": [[-2.33, 0, 0.39], [0, -2.12, 0], [0.49, 0, -1.65]]}, {"site": "O3", "mean": -2.07, "tensor": [[-2.18, -0.4, 0.53], [-0.41, -1.74, -0.15], [0.48, -0.13, -2.28]]}, {"site": "O4", "mean": -2.05, "tensor": [[-1.72, 0.29, 0.11], [0.27, -1.6, 0.24], [0.05, 0.33, -2.83]]}, {"site": "O5", "mean": -1.96, "tensor": [[-2.2, -0.55, -0.25], [-0.55, -2.21, 0.01], [-0.21, 0, -1.45]]}, {"site": "O6", "mean": -1.91, "tensor": [[-1.59, 0.34, -0.21], [0.4, -2.23, 0.72], [-0.22, 0.66, -1.91]]}], "infrared_active_frequencies_cm-1": [63, 99, 102, 104, 113, 121, 153, 166, 183, 189, 209, 221, 238, 241, 273, 280, 295, 302, 313, 344, 346, 367, 372, 407, 438, 454, 461, 473, 494, 519, 520, 536, 562, 648, 697, 850, 855, 902, 907, 940, 964, 978, 994, 999, 1064], "permittivity_that_each_adds": [1.12, 0.57, 0.06, 0.02, 0.54, 0.09, 0.12, 0.12, 0.17, 0.41, 0.31, 0.17, 0.71, 0.06, 0.0, 0.42, 0.02, 0.04, 0.41, 0.07, 0.08, 0.08, 0.02, 0.04, 0.0, 0.0, 0.01, 0.21, 0.13, 0.08, 0.12, 0.01, 0.04, 0.06, 0.01, 0.03, 0.09, 0.18, 0.02, 0.1, 0.0, 0.07, 0.08, 0.06, 0.01], "other_optical_frequencies_cm-1": [74, 78, 84, 99, 107, 119, 126, 135, 151, 153, 165, 175, 184, 208, 215, 228, 235, 242, 276, 280, 319, 336, 349, 361, 376, 391, 403, 415, 461, 468, 480, 492, 533, 536, 552, 560, 653, 704, 870, 883, 916, 919, 941, 967, 974, 978, 1002, 1007], "highest_polar_longitudinal_frequency_cm-1": 1084}, "structure": {"cell": {"a": 5.414, "b": 12.2, "c": 6.867, "beta": 106.5}, "sites": [["Ba", "2e", 0.2381, 0.25, 0.4827], ["Y", "4f", 0.1581, 0.599, 0.1842], ["Si", "2e", 0.418, 0.25, 0.0119], ["Si", "4f", 0.3045, 0.5615, 0.7135], ["O", "2e", 0.1249, 0.25, 0.8656], ["O", "2e", 0.6281, 0.25, 0.8858], ["O", "4f", 0.1032, 0.5506, 0.8514], ["O", "4f", 0.1637, 0.6229, 0.5033], ["O", "4f", 0.4326, 0.0547, 0.6903], ["O", "4f", 0.4523, 0.1428, 0.1613]], "relaxed_in": "r²SCAN", "starting_structure": "a measured one from the Crystallography Open Database"}, "ground_state": {"method": "r²SCAN", "program": "dft", "energy_above_hull_meV_per_atom": 0, "magnetic_order": "none"}, "notes_on_the_results": {"notes": ["Of the 6.97 that the ions add to the mean permittivity, 1.12 comes from the vibration at 63 cm⁻¹ (kinetic energy 35% Y, 30% O, 24% Ba and 11% Si), 0.71 from that at 238 cm⁻¹ (47% O, 43% Y and 10% Si) and 0.57 from that at 99 cm⁻¹ (72% Ba, 12% O and 12% Y). The polar vibrations' mean frequency, weighted by what each adds and taken over inverse squares, is 123 cm⁻¹.", "The lowest optical vibration's kinetic energy is 35% Y, 30% O, 24% Ba and 11% Si, and the highest one's 60% O and 40% Si.", "The structure's symmetry forbids piezoelectricity."]}, "run_times": {"this_property": ["r²SCAN DFPT Γ-point phonons, permittivity and Born charges with their ground state (32 atoms, 24 k-points, further k-points of its own for the field's response): 87 s on 16 vCPUs (AMD EPYC)."]}}